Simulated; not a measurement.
{"material": "amorphous SiO₂/largely crystalline HfO₂ with an oxide layer of 50% Ho and 50% Lu", "family": "dipole layers between amorphous silica and largely crystalline hafnia", "design": {"dopant": "Lu", "codopant": "Ho", "share": 50}, "added_cations_1e14_per_cm2": {"Ho": 3.63, "Lu": 3.63}, "method": "Learned potentials made this structure. NEP89 quenched the two films, and PET-MAD relaxed them, and then, with every mass set to 25 u, melted the middle of the stack at 5000 K, held it at 3200 K for 4.5 ps, cooled it to 1400 K in 9 ps and then to 100 K, and relaxed it. r²SCAN in our DFT code at 500 eV (PAW, Γ point, dipole correction) then relaxed it for up to 12 steps, towards 0.12 eV/Å. Atoms tagged 0 stayed where the potentials put them, and those tagged 2 moved as one body. The undoped stacks' and crystalline oxides' values were calculated beforehand in our DFT code, with the same PAW files. A threshold shift is the vacuum step of a blank, which is the same stack with a layer of HfO₂, less this stack's. The learned potential is poor for open 4f shells, so it melted Y in place of Ho, and only the DFT relaxation tells the two apart. There Ho is trivalent, with its 4f electrons held in the core, so their levels are left out of the gap.", "check_against_measurements": "This method missed its check: for six elements, differences between mean shifts were 0.32 V off, where 0.25 was allowed and predicting no change gives 0.44. That supports a large change's direction, and not its size. The other quantities are unchecked. No measured shift was compared for Ho. No measured shift was compared for Lu.", "limits": "There is no silicon channel, gate metal or fixed charge, and the layer was put at the interface by hand. The potentials have no explicit long-range electrostatics. PET-MAD's energies favour large dipoles more than r²SCAN's do, so it probably exaggerates differences between layers. The slab's free faces can set its gap. The melt's height is fixed by an assumed volume for each oxide, which the added thickness mostly repeats.", "note": "This is one small glass. Its step scatters from glass to glass by 0.6 to 1.2 V, depending on the layer, so only the mean of many is a prediction. A state's shares are as our DFT code divides it among the atoms, and another division would give other shares.", "caution": "Some of these results are doubtful; see the notes after them.", "zero_of_the_shifts": "The blank only adds HfO₂ to HfO₂, which should shift nothing, yet its vacuum step lies 0.26 ± 0.05 V from that of the stack with no layer, for an unknown cause. So the zero of these shifts is unsure by about that much, and those from the blank were mostly more negative than the measured ones. This layer's mean shift is negative from the blank and positive from the stack with no layer, so the calculation doesn't show which way it moves a threshold.", "threshold_shift_of_all_cells_V": {"mean": -0.219, "standard_error": 0.072, "cells": 128, "mean_from_the_stack_with_no_layer": 0.046}, "r2SCAN": {"vacuum_step_hafnia_less_silica_eV": -0.708, "slab_gap_eV": 4.002, "highest_filled_state_shares": {"O": 0.95, "Si": 0.0, "Hf": 0.04, "Lu": 0.0, "Ho": 0.01}, "lowest_empty_state_shares": {"O": 0.61, "Si": 0.06, "Hf": 0.22, "Lu": 0.06, "Ho": 0.05}, "threshold_shift_V": -0.383, "largest_force_left_eV_per_angstrom": 0.087, "dopants": {"Ho": {"effective_coordination_number": 5.08, "oxygen_bond_angstrom": 2.261, "share_of_its_oxygens_on_Si": 0.4, "share_of_its_oxygens_on_Hf": 0.65}, "Lu": {"effective_coordination_number": 4.91, "oxygen_bond_angstrom": 2.195, "share_of_its_oxygens_on_Si": 0.53, "share_of_its_oxygens_on_Hf": 0.47}}, "Si_O_Si_bridges": 41, "oxygens_on_one_Si": 14, "O_O_bonds": 0}, "structure_from_the_learned_potentials": {"cell_angstrom": [10.5, 10.5, 29.0], "elements": "O O O Si O O Si Si O O O O O O Si O O Si Si O O O Si O O Si Si Si Si O O O Si Si O O O O O O O O O Si O Si O O O O O O Si Si Si O Si O Si O Si O O Si O Si Si O O O O O O O Hf Hf O O O Hf O O O Hf O Hf Hf O O O O Hf O Hf O O Hf O Hf O Hf O O Hf O Hf O O O O O O Hf O O O O Hf Hf Hf O O O O O Hf O Hf O O O Hf Hf Hf O O Hf O Hf O O O O O O Lu Ho O O O Ho O Lu O Ho Ho O Lu Lu O O O O O", "tags": "01010100010011000111100111110000001010000111001100110011100000001111001121211112211112222111111121111222212212222111221122211112121121122122112111111111111111111111", "positions_angstrom": [[1.491, 1.993, 8.821], [2.474, 3.93, 10.506], [9.067, 2.102, 5.315], [5.852, 9.564, 11.031], [9.126, 8.83, 7.473], [0.74, 6.208, 11.344], [10.117, 4.784, 8.197], [3.852, 3.66, 6.484], [1.049, 8.034, 7.539], [2.637, 7.573, 9.954], [8.272, 7.332, 5.472], [5.706, 0.946, 8.042], [7.387, 2.253, 9.571], [0.338, 10.15, 9.002], [5.2, 6.271, 7.098], [8.322, 10.027, 5.277], [3.523, 3.583, 8.044], [0.827, 0.931, 9.834], [2.149, 7.018, 11.367], [0.362, 3.585, 12.327], [7.323, 8.642, 15.008], [2.605, 4.09, 5.572], [10.39, 8.672, 8.475], [1.925, 0.52, 11.005], [1.381, 8.382, 11.99], [7.162, 2.737, 11.094], [6.073, 8.424, 13.978], [10.001, 3.348, 10.979], [1.323, 4.971, 5.946], [8.034, 4.657, 5.669], [4.728, 7.453, 6.093], [4.507, 6.543, 8.546], [7.152, 0.854, 8.793], [3.943, 8.838, 6.388], [4.498, 10.366, 11.46], [4.949, 4.838, 6.394], [10.119, 4.438, 9.762], [9.481, 3.463, 7.493], [6.614, 1.457, 5.596], [8.233, 0.871, 7.574], [0.058, 4.29, 5.207], [6.921, 10.169, 9.934], [3.499, 1.98, 12.612], [3.986, 7.913, 9.179], [1.112, 4.947, 7.574], [1.286, 8.006, 5.927], [10.126, 1.78, 10.523], [3.885, 1.852, 9.915], [4.82, 10.1, 5.962], [6.773, 6.34, 7.36], [8.502, 3.554, 11.573], [9.355, 7.655, 12.675], [9.26, 3.594, 5.876], [5.319, 1.043, 6.452], [2.798, 2.93, 9.308], [6.42, 8.928, 12.421], [3.45, 1.085, 11.253], [9.29, 6.03, 7.557], [9.034, 8.709, 5.848], [0.013, 8.662, 5.199], [8.076, 6.075, 6.476], [2.578, 8.879, 5.538], [1.52, 6.485, 5.449], [8.101, 0.973, 5.951], [5.177, 8.261, 10.244], [10.374, 7.62, 11.48], [8.702, 6.025, 16.974], [9.994, 7.968, 9.92], [3.565, 8.89, 7.968], [4.25, 2.17, 6.056], [5.99, 3.829, 11.376], [4.635, 9.13, 14.473], [6.795, 5.49, 23.095], [1.589, 3.783, 19.706], [4.083, 5.727, 23.195], [1.112, 8.722, 18.455], [4.561, 4.357, 13.63], [9.751, 2.439, 15.368], [5.656, 9.654, 17.305], [4.2, 1.824, 23.234], [8.107, 0.375, 23.237], [1.545, 7.559, 14.821], [6.633, 4.01, 19.759], [4.034, 10.354, 19.345], [1.48, 4.619, 14.487], [6.865, 7.417, 22.409], [1.301, 3.683, 21.626], [5.162, 7.44, 23.628], [10.381, 3.607, 23.214], [5.83, 0.707, 19.711], [1.675, 4.375, 17.341], [5.93, 2.534, 18.618], [3.974, 5.919, 16.614], [7.571, 9.37, 16.995], [8.264, 1.379, 20.828], [3.027, 9.146, 18.127], [9.458, 9.198, 23.03], [2.377, 6.496, 20.018], [2.088, 5.872, 15.976], [8.671, 7.66, 17.345], [9.51, 0.989, 19.236], [7.924, 8.175, 23.801], [8.21, 6.3, 21.264], [9.074, 5.227, 22.789], [5.59, 2.074, 21.801], [7.692, 2.149, 15.936], [2.614, 2.234, 22.153], [4.794, 5.514, 21.38], [0.484, 10.185, 19.767], [2.229, 5.14, 22.632], [2.878, 0.116, 23.394], [8.382, 9.131, 21.32], [6.285, 3.996, 21.647], [5.913, 1.135, 15.122], [10.46, 7.447, 19.725], [4.198, 3.733, 18.788], [10.157, 6.887, 23.275], [4.073, 9.054, 22.864], [4.461, 0.118, 16.036], [2.456, 2.656, 18.298], [4.531, 3.774, 23.709], [5.391, 0.135, 23.355], [7.918, 3.414, 22.693], [1.197, 6.898, 17.48], [8.439, 9.744, 18.807], [8.384, 7.732, 19.663], [7.384, 3.526, 14.443], [9.285, 1.919, 22.571], [2.682, 1.225, 19.799], [0.106, 0.469, 23.182], [2.49, 0.367, 15.455], [0.337, 0.707, 15.894], [6.727, 0.234, 21.729], [0.792, 5.549, 18.969], [0.611, 1.615, 17.785], [2.776, 7.467, 23.09], [1.587, 0.338, 21.661], [0.219, 9.446, 16.863], [1.193, 6.945, 21.883], [5.698, 8.888, 21.461], [0.17, 1.944, 21.015], [0.014, 5.248, 21.166], [0.735, 8.914, 21.997], [3.219, 9.566, 21.054], [5.906, 6.799, 13.88], [2.485, 4.026, 12.65], [5.671, 5.054, 15.522], [7.191, 5.64, 16.78], [4.092, 1.349, 17.657], [3.256, 6.241, 12.19], [4.592, 5.934, 19.141], [6.515, 7.204, 19.31], [2.236, 9.271, 13.923], [9.388, 5.356, 18.267], [9.817, 8.142, 14.82], [5.357, 5.727, 12.1], [6.07, 3.152, 16.742], [9.838, 4.145, 14.192], [5.582, 2.445, 13.4], [9.55, 5.898, 15.552], [6.819, 1.494, 12.047], [8.614, 0.258, 16.029], [0.294, 10.024, 14.219], [7.973, 1.94, 18.013]]}, "structure_after_r2SCAN": {"cell_angstrom": [10.5, 10.5, 29.0], "elements": "O O O Si O O Si Si O O O O O O Si O O Si Si O O O Si O O Si Si Si Si O O O Si Si O O O O O O O O O Si O Si O O O O O O Si Si Si O Si O Si O Si O O Si O Si Si O O O O O O O Hf Hf O O O Hf O O O Hf O Hf Hf O O O O Hf O Hf O O Hf O Hf O Hf O O Hf O Hf O O O O O O Hf O O O O Hf Hf Hf O O O O O Hf O Hf O O O Hf Hf Hf O O Hf O Hf O O O O O O Lu Ho O O O Ho O Lu O Ho Ho O Lu Lu O O O O O", "tags": "01010100010011000111100111110000001010000111001100110011100000001111001121211112211112222111111121111222212212222111221122211112121121122122112111111111111111111111", "positions_angstrom": [[1.491, 1.993, 8.821], [2.413, 4.017, 10.452], [9.067, 2.102, 5.315], [5.77, 9.618, 10.977], [9.126, 8.83, 7.473], [0.598, 6.239, 11.327], [10.117, 4.784, 8.197], [3.852, 3.66, 6.484], [1.049, 8.034, 7.539], [2.548, 7.535, 9.869], [8.272, 7.332, 5.472], [5.706, 0.946, 8.042], [7.361, 2.292, 9.507], [0.368, 10.129, 9.012], [5.2, 6.271, 7.098], [8.322, 10.027, 5.277], [3.523, 3.583, 8.044], [0.792, 0.942, 9.821], [1.996, 7.069, 11.291], [0.282, 3.529, 12.265], [7.087, 8.804, 14.895], [2.605, 4.09, 5.572], [10.39, 8.672, 8.475], [1.862, 0.578, 11.035], [1.208, 8.463, 11.801], [7.046, 2.853, 10.99], [5.858, 8.579, 13.862], [9.918, 3.31, 10.93], [1.323, 4.971, 5.946], [8.034, 4.657, 5.669], [4.728, 7.453, 6.093], [4.507, 6.543, 8.546], [7.152, 0.854, 8.793], [3.943, 8.838, 6.388], [4.385, 10.379, 11.363], [4.949, 4.838, 6.394], [10.082, 4.432, 9.751], [9.481, 3.463, 7.493], [6.614, 1.457, 5.596], [8.233, 0.871, 7.574], [0.058, 4.29, 5.207], [6.889, 10.168, 9.907], [3.408, 2.042, 12.59], [3.934, 7.895, 9.171], [1.112, 4.947, 7.574], [1.286, 8.006, 5.927], [10.037, 1.754, 10.441], [3.85, 1.922, 9.925], [4.82, 10.1, 5.962], [6.773, 6.34, 7.36], [8.43, 3.565, 11.525], [9.2, 7.718, 12.613], [9.26, 3.594, 5.876], [5.319, 1.043, 6.452], [2.761, 2.976, 9.301], [6.359, 9.079, 12.368], [3.396, 1.146, 11.243], [9.29, 6.03, 7.557], [9.034, 8.709, 5.848], [0.013, 8.662, 5.199], [8.076, 6.075, 6.476], [2.578, 8.879, 5.538], [1.52, 6.485, 5.449], [8.101, 0.973, 5.951], [5.098, 8.255, 10.262], [10.22, 7.654, 11.428], [8.43, 6.308, 16.757], [9.875, 7.95, 9.853], [3.565, 8.89, 7.968], [4.25, 2.17, 6.056], [5.947, 4.024, 11.191], [4.426, 9.312, 14.296], [6.574, 5.827, 22.791], [1.368, 4.092, 19.404], [3.862, 6.064, 22.891], [0.922, 9.029, 18.186], [4.405, 4.51, 13.453], [9.537, 2.699, 15.137], [5.376, 9.942, 17.158], [3.979, 2.161, 22.93], [7.886, 0.712, 22.933], [1.322, 7.848, 14.584], [6.344, 4.375, 19.441], [3.833, 10.653, 19.05], [1.241, 4.916, 14.271], [6.644, 7.754, 22.104], [1.08, 4.02, 21.322], [4.94, 7.777, 23.324], [10.16, 3.944, 22.91], [5.597, 1.051, 19.422], [1.451, 4.686, 17.059], [5.669, 2.855, 18.326], [3.767, 6.213, 16.376], [7.288, 9.644, 16.792], [8.042, 1.715, 20.533], [2.795, 9.55, 17.739], [9.236, 9.534, 22.726], [2.179, 6.828, 19.678], [1.886, 6.176, 15.732], [8.472, 7.955, 17.077], [9.309, 1.306, 18.965], [7.702, 8.512, 23.497], [7.989, 6.637, 20.96], [8.852, 5.564, 22.485], [5.369, 2.411, 21.497], [7.518, 2.39, 15.732], [2.393, 2.57, 21.849], [4.572, 5.851, 21.076], [0.283, 10.507, 19.464], [2.008, 5.476, 22.328], [2.657, 0.453, 23.09], [8.161, 9.468, 21.016], [6.064, 4.332, 21.343], [5.717, 1.299, 14.987], [10.279, 7.772, 19.463], [3.959, 4.054, 18.476], [9.935, 7.224, 22.97], [3.852, 9.391, 22.56], [4.18, 0.327, 15.836], [2.224, 2.952, 18.011], [4.309, 4.111, 23.405], [5.17, 0.472, 23.051], [7.697, 3.751, 22.389], [0.943, 7.212, 17.182], [8.247, 10.061, 18.527], [8.197, 8.042, 19.378], [7.21, 3.781, 14.225], [9.063, 2.256, 22.267], [2.483, 1.541, 19.5], [-0.116, 0.806, 22.878], [2.224, 0.647, 15.194], [0.112, 0.96, 15.62], [6.506, 0.571, 21.425], [0.576, 5.86, 18.688], [0.389, 1.907, 17.491], [2.555, 7.804, 22.786], [1.366, 0.674, 21.357], [0.006, 9.71, 16.593], [0.972, 7.282, 21.579], [5.477, 9.225, 21.157], [-0.05, 2.277, 20.704], [-0.206, 5.576, 20.857], [0.514, 9.25, 21.693], [2.987, 9.874, 20.736], [5.68, 6.961, 13.712], [2.347, 4.143, 12.596], [5.445, 5.299, 15.338], [6.903, 5.951, 16.624], [3.874, 1.68, 17.357], [3.108, 6.348, 12.143], [4.429, 6.212, 18.843], [6.32, 7.576, 19.011], [1.973, 9.565, 13.645], [9.14, 5.679, 18.059], [9.624, 8.38, 14.738], [5.2, 5.864, 11.943], [5.836, 3.418, 16.441], [9.572, 4.392, 13.951], [5.456, 2.631, 13.31], [9.262, 6.135, 15.339], [6.603, 1.626, 11.918], [8.375, 0.503, 15.803], [0.028, 10.248, 13.959], [7.746, 2.265, 17.767]]}, "notes_on_the_results": {"known_limit": "Where our DFT code holds a lanthanide's 4f shell in the core, it uses pslibrary's PAW files with an added f projector. That projector was set by agreement with VASP, so a repeat in VASP isn't wholly independent. "}, "run_times": ["melt and quench of 2 cells with the learned potential PET-MAD, 64 runs (164 atoms): 3,390 to 8,119 s each on 4 vCPUs (AMD EPYC).", "r²SCAN relaxation in our DFT code, 128 runs (164 atoms): 139 to 1,400 s each on 16 vCPUs (AMD EPYC, Intel Xeon).", "HSE06 single point in our DFT code, 4 runs (164 atoms): 642 to 1,086 s each on 16 vCPUs (AMD EPYC, Intel Xeon)."]}